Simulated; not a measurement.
{"formula": "C28H30N4O14S2", "space_group": "P-1", "property": "band gap", "method": {"name": "HSE06, without phonons or spin–orbit coupling, but for the values that name the coupling", "program": "dft", "known_error": "In our tests on crystals of molecules or rare-gas atoms, HSE06's gap was 2 to 4.6 eV narrower than our G₀W₀'s and 3.8 narrower than one measured band gap, though 0.3 above one edge of absorption."}, "notes": ["HSE06's band edges were sought on its k-mesh, at points where the ground state's bands lie at or near their edges, and where its own levels pointed to a narrower gap. So a place that symmetry doesn't fix is usually taken from those bands, and is only rough.", "Coordinates of k are in the reciprocal axes of the conventional cell."], "caution": "The crystal's structure or ground state is in some doubt; see the notes after the results.", "values": {"band_gap_eV": 4.23, "gap_type": "indirect", "valence_top_at": "zone-boundary point k = (0, 0.5, −0.5)", "conduction_bottom_at": "zone-boundary point k = (−0.5, 0.5, 0.5)", "least_direct_gap_eV": 4.27, "least_direct_gap_at": "near k = (−0.17, 0.41, 0.49)", "band_gap_with_spin_orbit_eV": 4.23}, "structure": {"cell": {"a": 7.889, "b": 8.509, "c": 11.006, "alpha": 91.3, "beta": 100.15, "gamma": 92.06}, "sites": [["C", "2i", -0.0105, 0.2337, 0.023], ["C", "2i", 0.0453, 0.5234, 0.3845], ["C", "2i", 0.0565, 0.3695, 0.5671], ["C", "2i", 0.1099, 0.6861, 0.812], ["C", "2i", 0.0893, 0.5452, 0.2584], ["C", "2i", 0.0867, 0.3628, 0.0724], ["C", "2i", 0.1015, 0.3929, 0.4524], ["C", "2i", 0.2528, 0.0173, 0.2636], ["C", "2i", 0.2607, 0.956, 0.3814], ["C", "2i", 0.3609, 0.9653, 0.187], ["C", "2i", 0.3807, 0.8402, 0.4212], ["C", "2i", 0.3893, 0.7798, 0.5461], ["C", "2i", 0.4787, 0.8494, 0.2258], ["C", "2i", 0.4892, 0.7878, 0.342], ["H", "2i", 0.0005, 0.1591, 0.9447], ["H", "2i", 0.0326, 0.6512, 0.2179], ["H", "2i", 0.1008, 0.2679, 0.6195], ["H", "2i", 0.1778, 0.9531, 0.5309], ["H", "2i", 0.1837, 0.6841, 0.7383], ["H", "2i", 0.2137, 0.8903, 0.9074], ["H", "2i", 0.1609, 0.1066, 0.235], ["H", "2i", 0.1805, 0.3085, 0.4161], ["H", "2i", 0.1955, 0.4227, 0.0447], ["H", "2i", 0.2282, 0.5522, 0.2604], ["H", "2i", 0.357, 1.0158, 0.097], ["H", "2i", 0.4507, 0.5054, 0.8145], ["H", "2i", 0.4197, 0.3013, 0.6269], ["H", "2i", 0.5068, 0.6463, 0.669], ["H", "2i", 0.527, 0.6691, 0.8681], ["O", "2i", 0.1545, 0.011, 0.4522], ["O", "2i", 0.2456, 0.085, 0.8665], ["O", "2i", 0.2931, 0.8268, 0.6158], ["O", "2i", 0.312, 0.3584, 0.8341], ["O", "2i", 0.5051, 0.6752, 0.5787], ["O", "2i", 0.5086, 0.7816, 0.0016], ["O", "2i", 0.5308, 0.5922, 0.8012], ["N", "2i", 0.0228, 0.4103, 0.1754], ["N", "2i", 0.1313, 0.7931, 0.9035], ["S", "2i", 0.3828, 0.2078, 0.8759]], "relaxed_in": "r²SCAN+rVV10", "starting_structure": "a measured one from the Crystallography Open Database"}, "ground_state": {"method": "r²SCAN+rVV10", "program": "dft", "energy_above_hull_meV_per_atom": 189, "band_gap_eV": 3.42, "magnetic_order": "none"}, "notes_on_the_results": {"notes": ["Spin–orbit coupling doesn't change the gap in r²SCAN on this structure, and so is taken not to change HSE06's.", "The remaining notes are on the crystal's structure and ground state.", "The crystal's relaxation moved far from the starting structure.", "Its volume ends 7% smaller than in the measured structure from which it began. The calculation leaves out thermal and zero-point expansion."]}, "run_times": {"this_property": ["HSE06 single point with band energies (78 atoms, 12 k-points, bands at 7 k-points): 45 s on 32 vCPUs (Intel Xeon).", "r²SCAN single point, 2 runs (78 atoms): 14 s (12 k-points) and 33 s (60 k-points) on 16 vCPUs (Intel Xeon).", "r²SCAN single point with band energies, 2 runs (78 atoms, 12 k-points): 39 s (bands at 66 k-points) and 44 s (bands at 44 k-points) on 16 vCPUs (Intel Xeon).", "r²SCAN+SOC single point with band energies (78 atoms, 12 k-points, with a search for the band edges over many further k-points): 40 s on 16 vCPUs (Intel Xeon).", "Together these used 69 vCPU-minutes.", "Of these, the runs added for a study of the band edges with spin–orbit coupling (methods run: r²SCAN, r²SCAN+SOC) used 45 vCPU-minutes.", "A calculation may also rest on runs that weren't added for it."]}}